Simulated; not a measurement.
{"formula": "Y2AlSn", "space_group": "Amm2", "property": "optical response and colour of a metal", "method": {"name": "r²SCAN", "program": "dft", "known_error": "In our tests on 21 metals, its reflectance near 633 nm missed the measured one by 4 percentage points in the median, but by 19 to 28 in copper, TiN and AuAl₂, and in an earlier test by 38 in VN."}, "notes": ["The spectrum is that of independent particles, without local fields or spin–orbit coupling. The free electrons' damping isn't calculated, but taken as 0.1 eV. The transitions between bands are smeared by 0.1 eV, and their lifetimes, which would smooth peaks and dips, are left out.", "A reflectance is a flat surface's at normal incidence, and the colour is that of its mirror reflection in daylight. They and ε are means over polarisations. The film is free-standing and has that mean ε, and the sunlight is AM1.5G. The sphere is far smaller than the wavelength, and a value for a range is a mean over photon energy. The dip is the lowest clear local minimum from 390 to 750 nm, and its place is only rough.", "The lowest plasmon is taken as the first energy at which ε₁ rises through zero with an ε₂ under 2, or under 5 if that zero is sharp. The strongest peak of energy loss can lie far higher. Over 8 eV ε₁ often grazes zero, so the plasmon can be many eV wide, and another zero could have counted. Its energy hasn't been tested against measurement."], "values": {"unscreened_plasma_energy_of_free_electrons_eV": 3.16, "least_unscreened_plasma_energy_over_polarisations_eV": 1.7, "polarisation_of_plasmon_and_onset": "along a", "lowest_plasmon_eV": 13.58, "interband_onset_eV": null, "reflectance_percent": {"450 nm": 37, "550 nm": 45, "633 nm": 43, "650 nm": 43}, "permittivity_at_633_nm": {"ε1": 6.4, "ε2": 14}, "dip_in_reflectance": {"wavelength_nm": 460, "reflectance_percent": 37}, "interband_ε2": {"0.5 eV": 35, "0.75 eV": 24, "1 eV": 16, "1.25 eV": 13, "1.5 eV": 12, "2 eV": 14, "3 eV": 12, "5 eV": 12}, "colour_CIELAB": {"L*": 72, "a*": -3, "b*": 6, "C*": 7}, "sunlight_absorbed_by_an_opaque_piece_percent": 54, "daylight_through_a_10_nm_film_percent": 31, "width_of_hyperbolic_range_eV": 0.0, "absorption_of_a_small_sphere_in_water_um2_per_um3": {"400 to 700 nm": 15, "700 to 1350 nm": 7.7}, "mean_interband_ε2_from_800_to_2500_nm": 19}, "structure": {"cell": {"a": 4.19, "b": 4.491, "c": 11.213}, "sites": [["Y", "2a", 0, 0, 0], ["Y", "2b", 0.5, 0, 0.2784], ["Al", "2a", 0, 0, 0.7237], ["Sn", "2b", 0.5, 0, 0.562]], "relaxed_in": "r²SCAN", "starting_structure": "a calculated one from the Open Quantum Materials Database"}, "ground_state": {"method": "r²SCAN", "program": "dft", "energy_above_hull_meV_per_atom": 54, "magnetic_order": "none"}, "notes_on_the_results": {"notes": ["The free electrons' plasma energy is 3.16 eV (4.4 along a, 1.7 along b and 2.8 along c). The plasmon is given for light polarised along a, where the crystal conducts best. That polarisation's ε₁ first rises through zero at 1.00 eV, but with an ε₂ of 13 that is too damped to count as a plasmon. The lowest zero that is sharp, or has little loss, is the plasmon at 13.58 eV.", "Up to 8 eV, the mean ε₂ of the transitions between bands has a local peak of 12 at 5.0 eV. For light polarised along a, the ε₂ of the transitions between bands is already over 1 at 0.3 eV, the lowest energy that is looked at, so no onset is given. A clear window, in which it stays under 1 just above the plasmon, is looked for only where the plasmon lies under 5 eV.", "At 633 nm, depending on the polarisation, it reflects 43% along a, 45% along b and 42% along c, a contrast of 2 points by the unrounded values.", "Between 0.5 and 5 eV, a small sphere of it in water absorbs with its most prominent peak at 2.60 eV, where its cross-section for each volume is 21 μm² per μm³ and ε is −0.37 + 8.2i for the polarisation that absorbs most. By 5 eV that cross-section has risen further, to 43. The sphere's plasmon needs ε₁ near −3.5 and a small ε₂.", "From 3.96 eV to 5.02 eV, ε₁ is negative for one polarisation and positive for another, and that is the widest of several such stretches. But to count as hyperbolic it has to be larger in size than ε₂ in both, and no such range is 0.05 eV wide. Within that stretch it comes nearest at 4.48 eV, where ε is −0.91 + 9.6i along a, 1.3 + 8.5i along b and 2.3 + 9.6i along c."]}, "run_times": {"this_property": ["r²SCAN single point with independent-particle optics (4 atoms, 576 k-points, 288-point k-mesh for the optics, 61 bands, k·p interpolation between the k-points): 90 s on 4 vCPUs (Intel Xeon)."]}}